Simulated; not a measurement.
{"formula": "Cu2CdGeSe4", "space_group": "Pmn2_1", "property": "lattice thermal conductivity", "of": {"temperature_K": 300}, "method": {"name": "the phonons' Boltzmann equation with three-phonon, four-phonon and isotope scattering, and wave-like tunnelling between branches, on forces from r²SCAN", "program": "The DFT code, phono3py 4.13 and FourPhonon 1.3, with our own scripts for the force constants", "known_error": "In our test of r²SCAN near 300 K on 44 crystals that are bonded in three dimensions, it lay typically 13% above single crystals' measured values and 50% above polycrystals', and one in ten was off by a factor of 2."}, "notes": ["The crystal is taken as perfectly ordered, and any mixing of its elements on one kind of site, as in a solid solution, would usually lower the conductivity, and greatly if their masses differ widely.", "The conductivity is a mean over directions, for the perfect lattice as it is at 0 K, whether or not that survives to this temperature.", "The force constants were fitted to the forces in 86 randomly displaced supercells, without the long-range forces of Born charges, for which the crystal's gap in r²SCAN is too narrow.", "The strongest bonds set the cubic forces' share, which says little of a loosely held atom.", "The carriers' medians are weighted by the heat that each mode carries, and that of the free path needn't be the product of the other two. These medians follow whichever modes still carry the heat, so more scattering can raise them.", "Branches are counted from the lowest at each wavevector.", "The phonons' mesh has 441 wavevectors, and a listed mode's share of the heat is that of all its equivalent wavevectors together. The modes nearest Γ also stand for the longer waves that the mesh misses, so their shares, and those of the lowest frequencies, depend on the mesh. The four-phonon rates are sampled at random, so the lifetime and share of a mode that is scattered mostly that way can be far off.", "Tunnelling between branches is in the conductivity, and is left out of the shares of the heat and of the medians.", "An element's sites are numbered in the order in which the structure lists them.", "Wavevectors q are in the reciprocal axes of the conventional cell.", "The remaining notes are on the crystal's structure and ground state.", "r²SCAN puts Cu's and Ag's filled d levels too high, so such a compound's gap is typically 0.6 to 1.1 eV too narrow, and can close."], "structure": {"cell": {"a": 8.102, "b": 6.891, "c": 6.62}, "sites": [["Cu", "4b", 0.2486, 0.1723, 0], ["Cd", "2a", 0, 0.3446, 0.4961], ["Ge", "2a", 0, 0.6745, 0.995], ["Se", "2a", 0, 0.3389, 0.8984], ["Se", "2a", 0, 0.7048, 0.3575], ["Se", "4b", 0.2336, 0.8463, 0.8627]], "relaxed_in": "r²SCAN", "starting_structure": "a calculated one from the Open Quantum Materials Database"}, "values": {"conductivity_W_per_m_K": 3.5, "conductivity_by_axis_W_per_m_K": {"a": 3.8, "b": 3.0, "c": 3.8}, "isotopically_pure_conductivity_W_per_m_K": 3.5, "conductivity_in_100_nm_grains_W_per_m_K": 1.6, "conductivity_by_axis_within_one_100_nm_grain_W_per_m_K": {"a": 1.8, "b": 1.3, "c": 1.7}, "frequency_below_which_heat_is_carried_in_100_nm_grains_cm-1": {"50%": 35, "90%": 94}, "percent_of_heat_by_the_lowest_three_branches_in_100_nm_grains": 69, "lattice_thermal_diffusivity_mm2_per_s": 2.1, "isochoric_heat_capacity_MJ_per_m3_K": 1.71, "heat_carriers": {"median_free_path_nm": 150, "median_speed_km_per_s": 1.9, "median_lifetime_ps": 61, "percent_of_heat_capacity_that_carries_half_the_heat": 0.3}, "frequency_below_which_heat_is_carried_cm-1": {"50%": 27, "90%": 65}, "percent_of_heat_by_frequency_cm-1": {"0 to 20": 24, "20 to 30": 35, "30 to 40": 21, "40 to 50": 7, "50 to 60": 2, "60 to 70": 1, "70 to 80": 3, "80 to 90": 1, "90 to 100": 2, "over 100": 3}, "percent_of_heat_by_branch": {"1": 29, "2": 30, "3": 27, "4": 1, "5": 0, "6": 0, "7 to 48": 12}, "modes_that_carry_the_most_heat": [{"branch": 3, "at": "q = (1/7, 0, 0)", "equivalent_wavevectors": 2, "frequency_cm-1": 24, "speed_km_per_s": 4.0, "lifetime_ps": 120, "percent_of_heat": 5.2}, {"branch": 3, "at": "q = (0, 0, 1/9)", "equivalent_wavevectors": 2, "frequency_cm-1": 25, "speed_km_per_s": 4.4, "lifetime_ps": 110, "percent_of_heat": 5.1}, {"branch": 3, "at": "q = (1/7, 0, 1/9)", "equivalent_wavevectors": 4, "frequency_cm-1": 33, "speed_km_per_s": 3.9, "lifetime_ps": 54, "percent_of_heat": 3.7}, {"branch": 3, "at": "q = (0, 1/7, 0)", "equivalent_wavevectors": 2, "frequency_cm-1": 28, "speed_km_per_s": 3.9, "lifetime_ps": 72, "percent_of_heat": 3.5}, {"branch": 2, "at": "q = (1/7, 1/7, 1/9)", "equivalent_wavevectors": 8, "frequency_cm-1": 24, "speed_km_per_s": 2.1, "lifetime_ps": 85, "percent_of_heat": 3.3}, {"branch": 3, "at": "q = (0, 1/7, 1/9)", "equivalent_wavevectors": 4, "frequency_cm-1": 35, "speed_km_per_s": 3.7, "lifetime_ps": 43, "percent_of_heat": 3.0}, {"branch": 1, "at": "q = (1/7, 0, 0)", "equivalent_wavevectors": 2, "frequency_cm-1": 12, "speed_km_per_s": 2.0, "lifetime_ps": 290, "percent_of_heat": 2.9}, {"branch": 2, "at": "q = (1/7, 0, 1/9)", "equivalent_wavevectors": 4, "frequency_cm-1": 19, "speed_km_per_s": 2.2, "lifetime_ps": 120, "percent_of_heat": 2.8}], "heat_capacity_weighted_anharmonic_linewidth_percent_of_frequency": 3.5, "cubic_forces_at_classical_thermal_displacements_percent_of_harmonic": 23, "four_phonon_percent_of_heat_carrying_phonons_scattering": 16, "tunnelling_percent_of_conductivity": 3}, "ground_state": {"method": "r²SCAN", "program": "dft", "energy_above_hull_meV_per_atom": 6, "magnetic_order": "none"}, "notes_on_the_results": {"notes": ["The conductivity would be 19% higher without four-phonon scattering, and unchanged in the relaxation-time approximation.", "Our own correction for the longest sound waves, which phono3py's mesh samples poorly, gives 20% of the conductivity.", "The grains' walls are taken to scatter every phonon. The conductivity in grains includes 0.12 W/(m K) of tunnelling, which was calculated again with the walls' scattering added to the modes' widths. The values by axis within one grain include tunnelling.", "Tunnelling isn't calculated again for the mean values without four-phonon scattering and with one isotope of each element, but is held at 0.12 W/(m K).", "By the fitted force constants, the lowest optical mode at Γ is 40 cm⁻¹, moving the atoms mostly along a, with 51% of its kinetic energy on Cd, 36% on Se (36% on Se3) and 11% on Ge; and the lowest mode of the waves that double the cell, at q = (0, 1/2, 0), is 34 cm⁻¹, moving the atoms mostly along a, with 44% of its kinetic energy on Se (18% on Se3 and 14% on Se1), 28% on Cu and 23% on Cd. Under 40 cm⁻¹ the fit can be off by tens of cm⁻¹, and can hide a weak instability. A mode can be low because its atoms are heavy, so these shares needn't show which atom is held most loosely.", "A separate calculation of its harmonic spectrum, by frozen waves, found no imaginary mode at its own wavevectors."]}, "run_times": {"this_property": ["Drawing of randomly displaced supercells: 2 s on 4 vCPUs (AMD EPYC).", "r²SCAN single point, 90 runs: from 35 s (48 atoms, 18 k-points) to 3.4 min (80 atoms, 36 k-points) on 16 vCPUs, summing to 2.6 h.", "phono3py and FourPhonon, phonon Boltzmann transport with three-phonon scattering and randomly sampled four-phonon processes, after a fit of force constants to given forces (16 atoms, 441 three-phonon q-points): 2.0 min on 16 vCPUs (AMD EPYC).", "Together these used 42 vCPU-hours."]}}